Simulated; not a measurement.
{"formula": "CaScFe2Si2C", "space_group": "Cm", "property": "Bader charges", "method": {"name": "r²SCAN, with Bader's analysis of the density", "program": "our DFT code", "known_error": "In our tests on over 100 crystals, our DFT code's and VASP's mean charges of an element differed by 0.01 e in the median, and by about 0.3 e at most, in perchlorates, where our DFT code's match a calculation with all the electrons."}, "notes": ["Sites are numbered by element in the order of the structure's list, and are given only where an element's atoms differ by 0.05 e or more.", "A Bader charge is not an oxidation state: in a salt it's usually smaller, and in an alloy it also counts how the atoms share the space.", "Our own script averages the atoms' charges, and gives any maximum of the density on a bond between two like atoms of a non-metal or metalloid to those atoms.", "Electrons between the atoms, as in an electride, count as an atom's unless the density has a maximum there.", "The remaining notes are on the crystal's structure and ground state.", "r²SCAN puts the magnetic metals Cr, Fe and Co too low in energy beside many of their compounds, so one that has been made can seem unstable, most of all where that element is among its competing phases.", "r²SCAN can give a metal moments that are too large, or that the real one lacks, and can choose the wrong order."], "values": {"mean_charges_e": {"Ca": 1.36, "Sc": 1.65, "Fe": -0.22, "Si": -0.59, "C": -1.39}, "charges_of_unlike_sites_e": {"Si1": -0.54, "Si2": -0.65}, "mean_basin_volumes_Å3": {"Ca": 12.2, "Sc": 11.3, "Fe": 13.8, "Si": 19.5, "C": 13.6}}, "structure": {"cell": {"a": 10.347, "b": 3.887, "c": 6.688, "beta": 129.5}, "sites": [["Ca", "2a", 0, 0, 0], ["Sc", "2a", 0.1194, 0, 0.6628], ["Fe", "2a", 0.3663, 0, 0.5278], ["Fe", "2a", 0.7697, 0, 0.1415], ["Si", "2a", 0.4093, 0, 0.2362], ["Si", "2a", 0.7219, 0, 0.4367], ["C", "2a", 0.5731, 0, 0.8268]], "relaxed_in": "r²SCAN", "starting_structure": "a calculated one from the Open Quantum Materials Database"}, "ground_state": {"method": "r²SCAN", "program": "our DFT code", "energy_above_hull_meV_per_atom": 61, "magnetic_order": "ferrimagnetic", "kind_of_order_is_decided_in_this_method": false}, "run_times": {"this_property": ["Our DFT code, r²SCAN single point with Bader charges (7 atoms, 980 k-points, spin-polarised): 2.0 min on 16 vCPUs (AMD EPYC)."]}}